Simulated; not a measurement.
{"formula": "La4AgTe2Se", "space_group": "P2/m", "property": "electric field gradients and quadrupole couplings", "method": {"name": "r²SCAN+rVV10", "program": "dft", "known_error": "In our tests on 74 crystals, none a known magnet or with a U, 83 quadrupole couplings lay typically 10% from the measured ones, but small ones can be far off, and in four salts with nearly degenerate d orbitals Fe's Mössbauer splittings were mostly 1.6 to 3 times too large."}, "notes": ["The gradients are for atoms at rest. Vzz is the tensor's principal value of largest size. A coupling is the size of eQVzz/h, for the isotope's tabulated quadrupole moment Q (Stone, IAEA, INDC(NDS)-0833, 2021). A site's number counts its element's sites in the structure's order.", "Spin–orbit coupling is left out, which can move the gradients at and beside Te. In our tests it moved some heavy elements' by next to nothing, and Bi's in Bi₂Se₃ by over half.", "The gradients are those of the magnetic state, whose order, uneven filling of the orbitals or slight distortion can give a site a gradient or an asymmetry that the structure's symmetry forbids. Where it makes a site's atoms differ, the largest is given. An NQR line leaves out the hyperfine field of that order, which would split it."], "caution": "Some of these results are doubtful; see the notes after them.", "values": {"sites": {"Ag": {"Vzz_1e21_V_per_m2": -7.77, "asymmetry": 0.42}, "La1": {"Vzz_1e21_V_per_m2": -3.0, "asymmetry": 0.23, "Vzz_axis": "along its bonds to Ag and Te", "isotope": "139La", "quadrupole_coupling_size_MHz": 15.0, "highest_NQR_line_MHz": 3.19}, "La2": {"Vzz_1e21_V_per_m2": -1.57, "asymmetry": 0.5, "Vzz_axis": "at 49° to its shortest bond (to Ag)", "isotope": "139La", "quadrupole_coupling_size_MHz": 7.83, "highest_NQR_line_MHz": 1.63}, "Te1": {"Vzz_1e21_V_per_m2": 2.0, "asymmetry": 0.18}, "Te2": {"Vzz_1e21_V_per_m2": 2.14, "asymmetry": 0.72}, "Se": {"Vzz_1e21_V_per_m2": -1.05, "asymmetry": 0.78}}}, "structure": {"cell": {"a": 7.777, "b": 4.404, "c": 7.823, "beta": 109.14}, "sites": [["Ag", "1a", 0, 0, 0], ["La", "2m", 0.2614, 0, 0.7658], ["La", "2n", 0.2459, 0.5, 0.235], ["Te", "1f", 0, 0.5, 0.5], ["Te", "1g", 0.5, 0, 0.5], ["Se", "1e", 0.5, 0.5, 0]], "relaxed_in": "r²SCAN+rVV10", "starting_structure": "a calculated one from the Alexandria database"}, "ground_state": {"method": "r²SCAN+rVV10", "program": "dft", "energy_above_hull_meV_per_atom": 43, "magnetic_order": "ferromagnetic", "kind_of_order_is_decided_in_this_method": false}, "notes_on_the_results": {"notes": ["At La2, a coarser mesh of k-points changes the gradient by 5%.", "At Ag, Te1, Te2 and Se, a coarser mesh of k-points may change the gradient by up to a quarter, or by 0.04 × 10²¹ V/m² where it is small.", "The remaining notes are on the crystal's structure and ground state.", "DFT often gives a metal weak moments that the real one lacks, so this one's may not be real."]}, "run_times": {"this_property": ["r²SCAN+rVV10 single point with electric field gradients, 2 runs (8 atoms, spin-polarised): 79 s (770 k-points) and 7.9 min (1,620 k-points) on 16 vCPUs."]}}